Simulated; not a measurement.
{"formula": "Ni3S", "space_group": "C2/m", "property": "magnetic ground state among collinear orders", "method": {"name": "r²SCAN", "program": "dft", "known_error": "On metals of V to Ni other than oxides and halides in our tests, it told rightly whether a magnet has a net moment or is an antiferromagnet in 82 of 96, made strong magnets' net moments 14% too large on average, and gave moments to 13 of 22 that have no magnetic order. Its competing phases and elements may have used any of our builds. Put on one zero, their energies agreed within 0.13 meV per atom in nine of ten, but about one magnetic run in fifty ended in another state."}, "notes": ["The moments are spins alone, and a site's is that within a sphere whose radius is about 0.4 of its atom's shortest bond.", "A label such as Ni1 counts that element's sites, in the structure's order.", "Plain r²SCAN's moments in the antiferromagnetic metals that we tested were about right where the measured ones are large, but 1 to 2 μB too high where those are about 2 μB or less. Plain r²SCAN also gives moments, small or large, to many metals that have no magnetic order."], "caution": "Some of these results are doubtful; see the notes after them.", "values": {"magnetic_order": "antiferromagnetic", "kind_of_order_is_decided_in_this_method": false, "net_moment_μB_per_formula_unit": 0.0, "site_moments_μB": {"Ni1": [0.15, -0.15], "Ni2": [0.27, -0.27], "Ni3": [0.36, -0.36]}, "list_of_orders": [{"order": "the ground state's order (spins opposed in all of the Ni3–Ni3 pairs at 2.55 Å, none of the Ni2–Ni2 pairs at 3.45 Å, all at 4.33 Å and none of the bridged Ni2–Ni3 pairs at 4.41 Å)", "energy_meV_per_magnetic_atom": -1.2}, {"order": "spins opposed in all of the Ni3–Ni3 pairs at 2.55 Å, all of the Ni2–Ni2 pairs at 3.45 Å, all at 4.33 Å and all of the bridged Ni2–Ni3 pairs at 4.41 Å", "energy_meV_per_magnetic_atom": -1.1}, {"order": "spins opposed in none of the Ni3–Ni3 pairs at 2.55 Å and all of the Ni1–Ni1 pairs at 4.45 Å", "energy_meV_per_magnetic_atom": -0.3}, {"order": "parallel spins", "energy_meV_per_magnetic_atom": 0}]}, "structure": {"cell": {"a": 7.927, "b": 3.502, "c": 6.947, "beta": 103.72}, "sites": [["Ni", "4i", 0.0137, 0, 0.3224], ["Ni", "4i", 0.3133, 0, 0.8095], ["Ni", "4i", 0.3342, 0, 0.4472], ["S", "4i", 0.3956, 0, 0.158]], "relaxed_in": "r²SCAN", "starting_structure": "a calculated one from the Alexandria database"}, "ground_state": {"method": "r²SCAN", "program": "dft", "energy_above_hull_meV_per_atom": 114}, "notes_on_the_results": {"notes": ["By their coarse meshes of k-points, the list's energies can be several meV off.", "The magnetic order is undecided, since the lowest states are too close to rank with confidence. One of them has a net moment of 0.7 μB per formula unit, and the values are for another. Spins are parallel out to 2.42 Å, and opposed in all of the Ni3–Ni3 pairs at 2.56 Å and in all of the Ni2–Ni3 pairs at 2.57 Å. The pairs that S bridges at over 140° are Ni–S–Ni at 4.39 Å (152°), all parallel. DFT often gives a metal weak moments that the real one lacks, so this one's may not be real.", "This is the lowest state found from 27 collinear starts. The list's distances and energies, per magnetic atom, are from rougher runs with fewer k-points, on the structure relaxed from parallel spins. With the two compared states relaxed and with the full k-points, this state lies 2.0 meV per magnetic atom below parallel spins. The list leaves out the state without moments, which lies at +5.6. The atoms that count as magnetic here are 2/3 of the Ni."]}}